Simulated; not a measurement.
{"fragment": "MoO(NH2)", "formula": "MoH2NO", "face": "β-Mo₂N(001)", "about": "Part of a network of reactions for the thermal atomic layer deposition of Mo2N on itself. The slab was cut from the crystal at rev-vdW-DF2's lattice (a = 4.244, c = 7.987 Å), and is 10.3 Å thick, with its lowest 67% of atoms held and Mo and N outermost. In rev-vdW-DF2 it had the lowest surface energy of 12 endings with the film's own formula, of 8 low-index faces that aren't polar, each in its smallest cell. In rev-vdW-DF2's tests of this slab with Cl, CO and an adatom, a finer k-mesh than the energies' moved an energy of adsorption by up to 0.03 eV (1.3%), a wider cell (where the site was the same) by 0.01 eV (0.4%), and more held layers by 0.01 eV (0.6%), where the percentages are of those energies' mean size. In rev-vdW-DF2 3.5% of the bulk crystal's phonon modes are imaginary, down to 125i cm⁻¹, so it may distort, though this slab didn't. By that functional's static energies this ending would take up more N wherever the film is stable, so a lone fragment here binds to a face that would probably be partly covered. Vibrations are taken on a rigid slab, so by the reduced mass the stretch of a bond to one of its N, other than H's, can be a quarter or more too low. The film is taken to be this form of the crystal, though it may grow in another, or be amorphous.", "method": "Plane-wave PAW DFT. rev-vdW-DF2 made the structures and vibrations, from starts that learned potentials proposed, and r²SCAN+rVV10, optB88-vdW and RPBE are single points on those structures. optB88-vdW is close kin to rev-vdW-DF2, so their agreement shows little, and RPBE has no dispersion, so it binds large fragments too weakly. A star marks what is adsorbed. Each fragment is alone in its cell on a clean face, where a film that grows is crowded and rough. Energies are electronic, with no zero-point energy unless they say so. The slab is Mo72N36, with its lowest 72 atoms held, in a cell of 1.08 nm² by 25 Å, with a dipole correction. Its k-mesh is 2×2 shifted for structures and 3×3 shifted for energies, which are extrapolated from a Gaussian smearing of 0.2 eV. Each energy had a search for lower electronic states. rev-vdW-DF2's also tested for a magnet, and the other methods have spin only where it found one. Free molecules and solids were relaxed in rev-vdW-DF2 too, in cells and meshes of their own, and each method has one cutoff for them and the slab. Atoms count as bonded within 1.22 times the sum of their covalent radii plus 0.1 Å, and hollows of different stacking aren't told apart. Wavenumbers are with the slab held still, so by the reduced mass the stretch of a bond to one of its atoms is too low, by up to about half where that atom is much the lighter.", "search": "The learned potential PET-MAD relaxed 112 starts, which were made by docking it at random sites. It then tried 64 changes to the lowest. Another learned potential relaxed 144 more starts. DFT relaxed 2 of the proposed structures.", "known_errors": ["Against 9 binding energies of H, O and small molecules on Ru, Rh and Ir, derived from measurements, the mean absolute error was 0.33 eV (29% of the mean size) in rev-vdW-DF2, 0.49 (43%) in r²SCAN+rVV10, 0.33 (29%) in optB88-vdW and 0.29 (25%) in RPBE. In rev-vdW-DF2, all of them were too strong. RPBE's error is mostly that of NH₃ and two alkanes, which it binds too weakly or not at all. In rev-vdW-DF2, 7 differences between them of over 0.2 eV (0.61 on average) were 25% off, and 100% had the right sign. So rev-vdW-DF2 missed our pass mark (0.2 eV and 25%, with differences under 50% off and 85% right in sign). Trends between faces are barely tested. No measured case had a halogen, a precursor or a large ligand, or was on Mo or a compound.", "In all 26 whole reactions that were checked against tabulated enthalpies (of metal halides, carbonyls and RuO₄), all four methods put the way from the gaseous precursor to the film too far uphill, by a mean 1.6 to 1.9 eV a molecule (47% to 57% of the mean size). Their spread doesn't show this error, and how it's shared among the steps is unknown.", "A random 75 early fragments were searched again, about three times as hard and from another seed. In rev-vdW-DF2 that found a state over 0.1 eV lower (3% of a mean formation energy) in 6 of them, by at most 0.8 eV. The larger ones among them had had about 50 to 65 starts on PET-MAD, where later ones have 112."], "formation_energy_eV": {"reaction": "Mo(solid) + NH3(g) + H2O(g) → MoO(NH2)* + 1.5 H2(g)", "rev-vdW-DF2": -1.88, "r²SCAN+rVV10": -1.94, "optB88-vdW": -2.04, "RPBE": -0.96, "range": "1.08 eV, 63% of their mean size (0.16 eV without RPBE)", "signs": "agree"}, "in_rev-vdW-DF2": {"bonded": "Mo to 4 Mo; N to 1 Mo; O to 1 Mo", "bonds_to_the_slab_Å": {"Mo1–Mo(s)": [2.61, 2.61, 2.73, 2.8], "N2–Mo(s)": [2.19], "O5–Mo(s)": [2.03]}, "own_bonds_Å": {"Mo1–N2": 2.11, "N2–H3": 1.03, "N2–H4": 1.03, "Mo1–O5": 1.83}, "bader_charge_e": -0.64, "bader_charges_e": {"Mo1": 0.82, "N2": -1.21, "H3": 0.36, "H4": 0.36, "O5": -0.97}, "work_function_eV": {"clean": 4.15, "with_it": 3.92}, "d_band_centre_of_the_bonded_atoms_when_clean_eV": -0.3, "largest_move_of_a_slab_atom_Å": 0.15, "wavenumbers_cm-1": "110 142 176 198 258 347 395 527 530 671 702 719 1477 3333 3408", "poses_and_their_eV_above_it_on_the_structures_mesh": [["Mo to 4 Mo; N to 1 Mo; O to 1 Mo", 0.0], ["Mo to 4 Mo; N to 1 Mo; O to 1 Mo", 0.21]], "structure_Å": "Mo1 0.00 0.00 1.48; N2 1.46 1.46 1.92; H3 2.36 1.18 2.33; H4 1.19 2.36 2.33; O5 -1.29 -1.28 1.73; Mo(s) 1.55 1.54 -0.27; Mo(s) -1.49 -1.48 -0.27; Mo(s) -1.36 1.45 -0.21; Mo(s) 1.44 -1.37 -0.21"}, "run_times": ["a search for a fragment's poses with the learned potential PET-MAD (113 atoms): 949 s on 16 vCPUs (Intel Xeon).", "relaxations with a learned potential, and not DFT (113 atoms): 18 s on one shared H100.", "rev-vdW-DF2 relaxation of a slab, 3 runs (108 to 113 atoms): 56 to 275 s each on 16 vCPUs (AMD EPYC, Intel Xeon).", "rev-vdW-DF2 single point on a slab, with a search for lower electronic states, 3 runs (108 to 113 atoms): 35 to 658 s each on 16 vCPUs (AMD EPYC, Intel Xeon).", "r²SCAN+rVV10 single point on a slab, with a search for lower electronic states, 2 runs (108 to 113 atoms): 253 to 332 s each on 16 vCPUs (AMD EPYC, Intel Xeon).", "optB88-vdW single point on a slab, with a search for lower electronic states, 2 runs (108 to 113 atoms): 70 to 247 s each on 16 vCPUs (AMD EPYC, Intel Xeon).", "RPBE single point on a slab, with a search for lower electronic states, 2 runs (108 to 113 atoms): 58 to 180 s each on 16 vCPUs (AMD EPYC, Intel Xeon).", "rev-vdW-DF2 force constants of an adsorbate by finite differences in the DFT code (113 atoms): 1,580 s on 16 vCPUs (Intel Xeon)."]}